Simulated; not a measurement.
{"title": "On β-ZrF₄(-111), one Zr atom takes 2 Br in exchange for the surface's halide", "sort": "ligand exchange", "process": "A model of a step in thermal atomic layer etching. Materials and reagents are varied systematically, so this pair needn't be a known or workable etch.", "surface": "β-ZrF₄(-111). The reacting atom is one of the top Zr atoms, chosen for its low coordination. It starts with 6 F as neighbours, of which 1 F is terminal.", "notation": "Each energy is that of its equation's right side less the left, so it's negative where energy is released. What isn't in square brackets is a gas.", "series": [{"series": "On fluorides and fluorinated surfaces, a metal atom takes 2 Br in exchange for the surface's halide", "what_changes": "the surface", "here": "β-ZrF₄(-111)"}, {"series": "On surfaces of ZrF₄, a metal atom takes 2 Br in exchange for the surface's halide", "what_changes": "the face or the site", "here": "β-ZrF₄(-111)"}, {"series": "On β-ZrF₄(-111), one Zr atom takes 2 of an anionic ligand in exchange for the surface's halide", "what_changes": "the ligand", "here": "Br"}, {"series": "On β-ZrF₄(-111), one Zr atom takes one Br after another", "what_changes": "their number", "here": 2}], "method": {"slab": "The slab was cut from the crystal, at r²SCAN+rVV10's lattice, as a stoichiometric and nonpolar one whose ending the learned potential PET-MAD chose. Both its sides were relaxed in r²SCAN+rVV10 before its lowest atoms were held. For this record DFT relaxed all but the 40 held atoms of the slab's 135 (Zr₂₇F₁₀₈), in a periodic cell of 12.59 by 15.35 Å at 112° (1.80 nm²) that is 30 Å high.", "dft": "Plane-wave PAW DFT in our DFT code, with a cutoff of 570 eV (around which the plane waves fade out), the Γ point alone, Gaussian smearing of 0.02 eV and a dipole correction. Each gas is one molecule in a box, at the same cutoff. Structures were converged on r²SCAN+rVV10's own forces, to 0.03 eV/Å unless a doubt says otherwise, by our optimiser, in which a learned potential only chooses the next point. Each energy is then a single point with a search for lower electronic states, magnetic ones included. The values in HSE06-D3(BJ), rev-vdW-DF2, RPBE and ωB97M-V are such single points on r²SCAN+rVV10's structures, and not those methods' own minima or saddles. RPBE has no dispersion term, so can put a state that dispersion binds, as it does a large adsorbed molecule, far too high.", "search": "Each changed surface was searched with the potential PET-MAD-S 1.6, learned from r²SCAN without spin, with D3(BJ) added, in 144 to 480 relaxations from random starts, short hot dynamics, ligands placed anew and hops of anions. Only forms in which every ligand is whole and bonded to the reacting atom, and no other metal atom has moved by over 1.6 Å, were counted. Those counts include a deeper search, from new starts and with more moves of anions, for the surface with 2 Br on its Zr atom and 2 F fewer and the surface without its Zr atom and 4 F. The vacancy was also searched without the limit on moves, which gained 0.1 eV at most. Molecules' shapes and spins were searched with the learned potential OrbMol-v2. DFT relaxed the lowest one or few of each, and its own lowest is given. A lower form may exist.", "crystal": "The bulk crystal is ZrF₄ in the space group C2/c, relaxed in r²SCAN+rVV10, with a 3×3×4 mesh of k-points."}, "known_errors": ["This sort missed our check against the temperatures at which chlorosilanes and TiCl₄ begin to etch fluoride powders, which tests only an order. Over 17 cases, the energy of an atom's whole removal from one flat face in r²SCAN+rVV10 put 28 of 38 like pairs (74%) in the measured order, where the mark was 75% and chance gives 50%. Those cases rest on seven slabs, and no other ligand or sort of surface was tested.", "A search with twice the effort and another seed led DFT to a form of one of the changed surfaces over 0.1 eV lower in 11 of 46 repeated cases (by up to 1.33 eV). Those repeats were made without any deeper search. On halides, slabs with 1.5 to 2.1 times the atoms changed 12 cases' energies by 0.076 eV on average (2.1% of their mean size), and by at most 0.22. VASP, on the same structures and where it found the same total moments, changed 26 cases' energies by 0.035 eV on average (1.3% of their mean size), and by at most 0.18. A finer k-mesh changed 24 cases' energies by 0.007 eV on average (0.2% of their mean size), and by at most 0.08.", "With two or more ligands on the atom, one search alone can miss a far lower form. ", "Molecules and crystals passed our check of the changes between like cases, against measured or tabulated enthalpies, which include the vibrations that these energies lack. r²SCAN+rVV10's mean errors, with their shares of the enthalpies' mean size, were 0.17 eV (5%) for 19 sublimations of halides, 0.10 eV (9%) for 13 gaseous dimers and adducts, 0.31 eV (33%) for 9 gas reactions that each exchange two to four F for Cl (half of it from InF₃ alone) and 0.33 eV (35%) for 4 reactions that form gaseous acetylacetonates. In the first two groups its values mostly lie above the enthalpies. On r²SCAN+rVV10's structures the four shares were 4, 8, 50 and 52% in HSE06-D3(BJ); 11, 10, 39 and 46% in rev-vdW-DF2; 43, 42, 41 and 53% in RPBE; 4, 5, 35 and 24% in ωB97M-V.", "Energies are electronic ones, extrapolated to no smearing, with no zero-point, thermal or entropy terms and no spin–orbit coupling. They hold for this slab and coverage, and the slab's size wasn't varied for this case.", "These are differences between minima. No barrier was calculated, nor any decomposition of the ligands, and each gas is the one written molecule, though some would condense or form larger ones."], "values": [{"quantity": "energy to take up the last ligand from its acid", "definition": "[the surface with 1 Br on its Zr atom and 1 F fewer] + HBr → [the surface with 2 Br on its Zr atom and 2 F fewer] + HF", "eV": {"r²SCAN+rVV10": 0.56, "HSE06-D3(BJ)": 0.38, "rev-vdW-DF2": 0.61, "RPBE": 0.86, "ωB97M-V": 0.6}, "agreement": "The 4 methods with dispersion agree on the sign, and span 0.23 eV, or 41% of r²SCAN+rVV10's value. RPBE, without dispersion, has the same sign as r²SCAN+rVV10."}, {"quantity": "energy for the atom to leave with its ligands", "definition": "[the surface with 2 Br on its Zr atom and 2 F fewer] → [the surface without its Zr atom and 4 F] + ZrF₂Br₂", "eV": {"r²SCAN+rVV10": 2.27, "HSE06-D3(BJ)": 2.11, "rev-vdW-DF2": 1.57, "RPBE": -0.24, "ωB97M-V": 2.26}, "agreement": "The 4 methods with dispersion agree on the sign, and span 0.70 eV, or 31% of r²SCAN+rVV10's value. RPBE, without dispersion, has the opposite sign to r²SCAN+rVV10."}, {"quantity": "energy for the atom to leave as its plain halide", "definition": "[the starting surface] → [the surface without its Zr atom and 4 F] + ZrF₄", "eV": {"r²SCAN+rVV10": 2.75, "HSE06-D3(BJ)": 2.41, "rev-vdW-DF2": 2.02, "RPBE": 0.52, "ωB97M-V": 2.74}, "agreement": "The 4 methods with dispersion agree on the sign, and span 0.73 eV, or 27% of r²SCAN+rVV10's value. RPBE, without dispersion, has the same sign as r²SCAN+rVV10."}, {"quantity": "energy of the whole removal from this site", "definition": "[the starting surface] + 2 HBr → [the surface without its Zr atom and 4 F] + ZrF₂Br₂ + 2 HF", "eV": {"r²SCAN+rVV10": 3.1, "HSE06-D3(BJ)": 2.66, "rev-vdW-DF2": 2.48, "RPBE": 0.99, "ωB97M-V": 3.17}, "agreement": "The 4 methods with dispersion agree on the sign, and span 0.69 eV, or 22% of r²SCAN+rVV10's value. RPBE, without dispersion, has the same sign as r²SCAN+rVV10."}, {"quantity": "energy of the whole removal from the bulk crystal", "definition": "[one Zr atom's share of the bulk crystal] + 2 HBr → ZrF₂Br₂ + 2 HF", "eV": {"r²SCAN+rVV10": 2.95, "HSE06-D3(BJ)": 2.52, "rev-vdW-DF2": 2.34, "RPBE": 0.84, "ωB97M-V": 3.05}, "agreement": "The 4 methods with dispersion agree on the sign, and span 0.71 eV, or 24% of r²SCAN+rVV10's value. RPBE, without dispersion, has the same sign as r²SCAN+rVV10."}, {"quantity": "energy to take up the last ligand from another reagent", "definition": "[the surface with 1 Br on its Zr atom and 1 F fewer] + SiBr₄ → [the surface with 2 Br on its Zr atom and 2 F fewer] + SiFBr₃", "eV": {"r²SCAN+rVV10": 0.02, "HSE06-D3(BJ)": -0.03, "rev-vdW-DF2": 0.13, "RPBE": 0.4, "ωB97M-V": 0.07}, "agreement": "The 4 methods with dispersion lie on both sides of zero, and span 0.16 eV."}, {"quantity": "energy of the whole removal from this site by that reagent", "definition": "[the starting surface] + 2 SiBr₄ → [the surface without its Zr atom and 4 F] + ZrF₂Br₂ + 2 SiFBr₃", "eV": {"r²SCAN+rVV10": 2.0, "HSE06-D3(BJ)": 1.85, "rev-vdW-DF2": 1.52, "RPBE": 0.08, "ωB97M-V": 2.1}, "agreement": "The 4 methods with dispersion agree on the sign, and span 0.58 eV, or 29% of r²SCAN+rVV10's value. RPBE, without dispersion, has the same sign as r²SCAN+rVV10."}], "notes": ["In the search for the surface with 2 Br on its Zr atom and 2 F fewer, the learned potential met a form 0.14 eV below its own lowest, in which a ligand was no longer bonded to the reacting atom, and which DFT didn't calculate. That form was passed over, so the state may be metastable."], "states": {"about": "All of these are r²SCAN+rVV10's, unless a key names another method. An atom's number is its place in the cell, and a bonded neighbour is any atom within about 1.3 times the sum of the covalent radii. A slab's gap and edges are those of the whole thin slab at its k-points, surface states and underside included, so they aren't the material's own. Where a molecule has no bound empty level, its LUMO is a state of its box. The dipole is the whole cell's, and is positive where its positive end is on top. Numbers differ from state to state. Positions are those of the reacting atom, its ligands and their bonded neighbours, or of the atoms around a vacancy, with the vacuum along +z.", "each": [{"state": "the starting surface", "formula": "Zr₂₇F₁₀₈", "bonded_neighbours_Å": {"Zr17": "F112 1.88, F49 1.99, F70 2.06, F61 2.09, F73 2.10, F77 2.11"}, "bonds_that_tie_it_to_the_surface_Å": {"Zr17": [1.99, 2.06, 2.09, 2.1, 2.11]}, "bader_charges_e": {"Zr17": 2.89}, "gap_eV": {"r²SCAN+rVV10": 5.53, "HSE06-D3(BJ)": 7.02}, "band_edges_from_the_vacuum_eV": {"r²SCAN+rVV10": {"highest_filled": -10.1, "lowest_empty": -4.57}, "HSE06-D3(BJ)": {"highest_filled": -11.23, "lowest_empty": -4.21}}, "dipole_e_Å": 0.5, "positions_Å": "Zr17 1.14 2.70 14.74; F49 -0.49 1.56 14.67; F61 -0.09 4.36 14.44; F70 2.49 1.14 14.52; F73 2.74 4.02 14.41; F77 0.91 2.79 12.64; F112 1.22 2.90 16.60"}, {"state": "the surface with 1 Br on its Zr atom and 1 F fewer", "formula": "Zr₂₇BrF₁₀₇", "other_starts_relaxed_by_dft_lie_higher_by_eV": [0.0, 0.28, 0.32], "bonded_neighbours_Å": {"Zr17": "F112 1.99, F70 2.06, F61 2.09, F73 2.09, F77 2.11, Br135 2.48"}, "bonds_that_tie_it_to_the_surface_Å": {"Zr17": [1.99, 2.06, 2.09, 2.09, 2.11]}, "ligands'_bonds_to_metal_atoms_Å": ["Br: Br135–Zr17 2.48"], "rise_from_its_starting_place_Å": 0.01, "bader_charges_e": {"Zr17": 2.76, "Br135": -0.54}, "gap_eV": {"r²SCAN+rVV10": 3.93, "HSE06-D3(BJ)": 4.86}, "dipole_e_Å": 0.54}, {"state": "the surface with 2 Br on its Zr atom and 2 F fewer", "formula": "Zr₂₇Br₂F₁₀₆", "other_starts_relaxed_by_dft_lie_higher_by_eV": [0.04, 0.09, 0.29], "bonded_neighbours_Å": {"Zr17": "F72 2.06, F69 2.07, F110 2.08, F75 2.08, Br135 2.49, Br134 2.60"}, "bonds_that_tie_it_to_the_surface_Å": {"Zr17": [2.06, 2.07, 2.08, 2.08]}, "ligands'_bonds_to_metal_atoms_Å": ["Br: Br134–Zr5 2.88, Br134–Zr17 2.60", "Br: Br135–Zr17 2.49"], "rise_from_its_starting_place_Å": 0.13, "bader_charges_e": {"Zr17": 2.66, "Br134": -0.56, "Br135": -0.53, "sum over the ligands": -1.08}, "gap_eV": {"r²SCAN+rVV10": 3.66, "HSE06-D3(BJ)": 4.57}, "band_edges_from_the_vacuum_eV": {"r²SCAN+rVV10": {"highest_filled": -8.19, "lowest_empty": -4.53}, "HSE06-D3(BJ)": {"highest_filled": -8.73, "lowest_empty": -4.16}}, "dipole_e_Å": 0.53, "positions_Å": "Zr5 -2.83 0.63 13.86; Zr17 1.30 2.82 14.87; F69 2.55 1.19 14.57; F72 2.84 4.07 14.27; F75 0.82 2.61 12.85; F110 -0.04 4.37 14.50; Br134 -0.67 1.31 15.64; Br135 1.86 3.33 17.24"}, {"state": "HBr", "formula": "HBr", "bonded_neighbours_Å": {"H1": "Br2 1.42"}, "bader_charges_e": {"H1": 0.13, "Br2": -0.13}}, {"state": "HF", "formula": "HF", "bonded_neighbours_Å": {"H1": "F2 0.92"}, "bader_charges_e": {"H1": 0.72, "F2": -0.72}}, {"state": "the surface without its Zr atom and 4 F", "formula": "Zr₂₆F₁₀₄", "other_starts_relaxed_by_dft_lie_higher_by_eV": [0.15, 0.15, 0.18, 0.33], "bonded_neighbours_Å": {"F58": "Zr11 1.89", "F73": "Zr9 2.07, Zr12 2.27", "F67": "Zr14 1.88", "F107": "Zr10 1.88", "Zr11": "F58 1.89, F71 2.02, F105 2.02, F70 2.05, F44 2.08, F59 2.09", "Zr10": "F107 1.88, F55 2.07, F75 2.08, F56 2.09, F57 2.11, F52 2.13, F110 2.28", "Zr5": "F113 1.87, F95 1.99, F102 2.05, F40 2.07, F38 2.07, F94 2.14", "Zr12": "8 F at 2.07 to 2.27"}, "gap_eV": {"r²SCAN+rVV10": 5.57, "HSE06-D3(BJ)": 7.06}, "dipole_e_Å": 0.59, "positions_Å": "Zr5 -2.68 0.66 13.76; Zr10 4.08 5.87 13.94; Zr11 -1.80 5.21 13.11; Zr12 3.36 3.15 10.77; F58 -1.34 3.99 14.48; F67 3.82 1.12 14.95; F73 1.38 3.25 11.87; F107 3.25 5.22 15.50"}, {"state": "ZrF₂Br₂", "formula": "ZrBr₂F₂", "bonded_neighbours_Å": {"Zr1": "F3 1.88, F2 1.88, Br5 2.49, Br4 2.49"}, "bader_charges_e": {"Zr1": 2.49, "F2": -0.67, "F3": -0.67, "Br4": -0.58, "Br5": -0.58}, "homo_lumo_gap_eV": {"r²SCAN+rVV10": 5.04, "HSE06-D3(BJ)": 5.84}, "positions_Å": "Zr1 7.79 7.82 7.97; F2 6.40 7.15 6.89; F3 8.48 6.41 9.00; Br4 6.89 9.59 9.47; Br5 9.59 8.74 6.51"}, {"state": "ZrF₄", "formula": "ZrF₄", "bonded_neighbours_Å": {"Zr1": "F5 1.90, F3 1.90, F2 1.90, F4 1.90"}, "bader_charges_e": {"Zr1": 2.75, "F5": -0.69}}, {"state": "SiBr₄", "formula": "SiBr₄", "bonded_neighbours_Å": {"Si1": "Br4 2.19, Br3 2.19, Br5 2.19, Br2 2.19"}, "bader_charges_e": {"Si1": 2.72, "Br5": -0.68}}, {"state": "SiFBr₃", "formula": "SiBr₃F", "bonded_neighbours_Å": {"Si1": "F2 1.58, Br3 2.18, Br4 2.18, Br5 2.18"}, "bader_charges_e": {"Si1": 2.94, "F2": -0.86, "Br5": -0.69}}]}, "run_times": ["r²SCAN+rVV10 relaxation in our DFT code, with the learned potential PET-MAD choosing the steps, 19 runs (130 to 135 atoms): 45 to 421 s each on 16 vCPUs (AMD EPYC, Intel Xeon).", "r²SCAN+rVV10 single point in our DFT code, with a search for lower electronic states, 19 runs (130 to 135 atoms): 89 to 768 s each on 16 vCPUs (AMD EPYC, Intel Xeon).", "search for low forms with the learned potential PET-MAD and D3(BJ), 7 runs (130 to 135 atoms): 1,763 to 2,989 s each on 16 vCPUs (AMD EPYC, Intel Xeon).", "search for low forms with the learned potential PET-MAD and D3(BJ) (135 atoms): 2,997 s on 32 vCPUs (AMD EPYC).", "rev-vdW-DF2 single point in our DFT code, with a search for lower electronic states, 5 runs (130 to 135 atoms): 48 to 144 s each on 16 vCPUs (AMD EPYC, Intel Xeon).", "RPBE single point in our DFT code, with a search for lower electronic states, 5 runs (130 to 135 atoms): 39 to 66 s each on 16 vCPUs (AMD EPYC).", "HSE06-D3(BJ) single point in our DFT code, with a search for lower electronic states, 3 runs (130 to 135 atoms): 20 to 23 s each on one H200.", "ωB97M-V single point in our DFT code, with a search for lower electronic states, 3 runs (135 atoms): 58 to 62 s each on one H100.", "HSE06-D3(BJ) single point in our DFT code, with a search for lower electronic states, 2 runs (135 atoms): 20 to 22 s each on one H100.", "search for a molecule's low forms with the learned potential OrbMol-v2, 6 runs (2 to 5 atoms): 9 to 16 s each on 8 vCPUs (AMD EPYC, Intel Xeon).", "r²SCAN+rVV10 relaxation of a molecule in our DFT code, with the learned potential OrbMol-v2 choosing the steps, 6 runs (2 to 5 atoms): 12 to 43 s each on 16 vCPUs (AMD EPYC, Intel Xeon).", "r²SCAN+rVV10 single point of a molecule in our DFT code, with a search for lower electronic states, 6 runs (2 to 5 atoms): 32 to 158 s each on 8 vCPUs (AMD EPYC, Intel Xeon).", "rev-vdW-DF2 single point of a molecule in our DFT code, with a search for lower electronic states, 6 runs (2 to 5 atoms): 18 to 82 s each on 8 vCPUs (AMD EPYC, Intel Xeon).", "RPBE single point of a molecule in our DFT code, with a search for lower electronic states, 6 runs (2 to 5 atoms): 9 to 21 s each on 8 vCPUs (AMD EPYC, Intel Xeon).", "HSE06-D3(BJ) single point of a molecule in our DFT code, with a search for lower electronic states, 2 runs (2 atoms): 19 to 21 s each on 8 vCPUs (AMD EPYC).", "ωB97M-V single point of a molecule in our DFT code, with a search for lower electronic states, 2 runs (2 atoms): 59 to 66 s each on 8 vCPUs (AMD EPYC).", "ωB97M-V single point in our DFT code, with a search for lower electronic states, 2 runs (130 atoms): 57 to 63 s each on one H200.", "HSE06-D3(BJ) single point of a molecule in our DFT code, with a search for lower electronic states (5 atoms): 62 s on 16 vCPUs (Intel Xeon).", "ωB97M-V single point of a molecule in our DFT code, with a search for lower electronic states (5 atoms): 52 s on 16 vCPUs (AMD EPYC).", "HSE06-D3(BJ) single point of a molecule in our DFT code, with a search for lower electronic states, 3 runs (5 atoms): 11 to 12 s each on one H200.", "ωB97M-V single point of a molecule in our DFT code, with a search for lower electronic states, 2 runs (5 atoms): 14 to 17 s each on one H200.", "ωB97M-V single point of a molecule in our DFT code, with a search for lower electronic states (5 atoms): 17 s on one H100.", "r²SCAN+rVV10 single point of the bulk crystal in our DFT code, with a search for lower electronic states (30 atoms): 18 s on 16 vCPUs (AMD EPYC).", "rev-vdW-DF2 single point of the bulk crystal in our DFT code, with a search for lower electronic states (30 atoms): 11 s on 16 vCPUs (AMD EPYC).", "RPBE single point of the bulk crystal in our DFT code, with a search for lower electronic states (30 atoms): 10 s on 16 vCPUs (AMD EPYC).", "HSE06-D3(BJ) single point of the bulk crystal in our DFT code, with a search for lower electronic states (30 atoms): 23 s on one H200.", "ωB97M-V single point of the bulk crystal in our DFT code, with a search for lower electronic states (30 atoms): 36 s on one H200."]}